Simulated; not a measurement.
{"formula": "BAsSe4", "space_group": "I-4", "property": "band gap under pressure", "method": {"name": "r²SCAN+rVV10, from cells of slightly less and more volume with the shape and atoms relaxed, at 0 K", "program": "dft", "known_error": "In our tests of r²SCAN on nine mostly stiff crystals without moments, the gap's dE/d ln V was on average 1.0 eV from the measured one and its dE/dP 7 meV per GPa, though a soft crystal's error per GPa can be many times that."}, "caution": "Some of these results are doubtful; see the notes after them.", "values": {"gap_slope_with_pressure_meV_per_GPa": -90.2, "gap_slope_with_log_volume_eV": 2.59, "least_direct_gap_slope_with_log_volume_eV": -0.28, "hydrostatic_bulk_modulus_GPa": 28.8}, "structure": {"cell": {"a": 5.698, "c": 8.806}, "sites": [["B", "2a", 0, 0, 0], ["As", "2c", 0, 0.5, 0.25], ["Se", "8g", 0.2236, 0.2208, 0.113]], "relaxed_in": "r²SCAN+rVV10", "starting_structure": "a calculated one from the Open Quantum Materials Database"}, "ground_state": {"method": "r²SCAN+rVV10", "program": "dft", "energy_above_hull_meV_per_atom": 69, "band_gap_eV": 0.59, "magnetic_order": "none"}, "notes_on_the_results": {"notes": ["With 2% less and more volume (steps of 0.02 in ln V), and the shape and atoms relaxed, the pressure changes by +0.60 and −0.55 GPa, which is a bulk modulus of 28.8 GPa. Each 1% of volume changes a by 0.52% and c by −0.04%.", "The r²SCAN+rVV10 gap changes by −55 meV when squeezed and by +49 meV when stretched, so dE/d ln V is 2.59 eV and dE/dP is −90.2 meV per GPa.", "The least direct gap changes by +4 meV when squeezed and by −7 meV when stretched, so its dE/d ln V is −0.28 eV and its dE/dP is 9.8 meV per GPa.", "A slope of under 1 eV in the volume is within the method's error, so even its sign is unsure.", "The remaining notes are on the crystal's structure and ground state.", "At its size, the gap in r²SCAN+rVV10 is typically 20 to 40% too narrow, by our tests, and can be under half the real one."]}, "run_times": {"this_property": ["r²SCAN+rVV10 relaxation in a fixed cell, 7 runs (6 atoms, 300 k-points): from 6 s (1 step) to 16 s (3 steps) on 16 vCPUs (Intel Xeon), summing to 77 s.", "r²SCAN+rVV10 single point with band energies, 3 runs (6 atoms, bands at 44 k-points): from 15 s to 16 s (both of those: 6×6×6 k-mesh) on 4 vCPUs (Intel Xeon), summing to 46 s.", "Together these used 24 vCPU-minutes."]}}